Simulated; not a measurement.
{"formula": "Cs5Cu3I2Cl6", "space_group": "Cmcm", "property": "spin–orbit splittings at the band edges", "method": {"name": "r²SCAN with spin–orbit coupling", "program": "dft", "known_error": "In our tests on 11 semiconductors with no atom heavier than tellurium, r²SCAN's split-off energies were typically 5% under the measured ones (in Carrier and Wei, arXiv:cond-mat/0403409), while its gaps are usually too narrow, and its spin splittings have had only one test against measurement (Sakano et al., arXiv:1205.3005)."}, "notes": ["The bands, and so the gap, were made self-consistent with spin–orbit coupling, with no atom moved.", "The crystal has an inversion, which with time reversal keeps every level twofold, so no band's spins are split.", "The remaining notes are on the crystal's structure and ground state.", "r²SCAN+rVV10 puts Cu's and Ag's filled d levels too high, so such a compound's gap is typically 1 to 2 eV too narrow, and can close."], "values": {"r²SCAN_gap_without_the_coupling_eV": 2.71, "r²SCAN_gap_with_the_coupling_eV": 2.69, "valence_top_at": "Γ", "conduction_bottom_at": "Γ", "valence_spin_splitting_meV": 0, "valence_spin_splitting_coefficient_α_eV_Å": 0, "conduction_spin_splitting_meV": 0, "conduction_spin_splitting_coefficient_α_eV_Å": 0}, "measured": ["Measured: optical gap 3.74 eV (orthorhombic, 1D chain structure, single crystal, optical measurement)."], "structure": {"cell": {"a": 16.651, "b": 9.073, "c": 13.749}, "sites": [["Cs", "4c", 0, 0.1883, 0.25], ["Cs", "8e", 0.3491, 0, 0], ["Cs", "8g", 0.2, 0.8475, 0.25], ["Cu", "4c", 0, 0.6438, 0.25], ["Cu", "8e", 0.1028, 0, 0], ["I", "8f", 0, 0.1834, 0.5913], ["Cl", "8g", 0.114, 0.5075, 0.25], ["Cl", "16h", 0.1742, 0.1475, 0.1013]], "relaxed_in": "r²SCAN+rVV10", "starting_structure": "a measured one from the Crystallography Open Database"}, "ground_state": {"method": "r²SCAN+rVV10", "program": "dft", "energy_above_hull_meV_per_atom": 0, "magnetic_order": "none"}, "notes_on_the_results": {"notes": ["Without the coupling, neither edge is a threefold level that lies clear of the other bands, so no split-off energy is given."]}, "run_times": {"this_property": ["r²SCAN single point (32 atoms, 16 k-points): 43 s on 4 vCPUs (Intel Xeon).", "r²SCAN single point (32 atoms, 48 k-points): 12 s on 16 vCPUs (AMD EPYC).", "r²SCAN single point with band energies, 2 runs (32 atoms, 16 k-points): 9 s (bands at 5 k-points) and 25 s (bands at 52 k-points) on 16 vCPUs (AMD EPYC).", "r²SCAN+SOC single point with band energies (32 atoms, 16 k-points, with a search for the band edges over many further k-points): 57 s on 16 vCPUs (AMD EPYC).", "Together these used 30 vCPU-minutes."]}}